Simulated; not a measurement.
{"formula": "HfZrSi2O8", "space_group": "I-4m2", "property": "quasiparticle band gap", "method": {"name": "G₀W₀ from r²SCAN, without phonons or spin–orbit coupling, but for the values that name the coupling", "program": "dft", "known_error": "In our tests on 47 oxides of early transition metals, G₀W₀ from r²SCAN was nearly always too wide: by 0.3 eV on average against ten band gaps, and by 1.2 against 37 edges of absorption. With Ti, V or Cr that is probably partly because our basis is incomplete."}, "notes": ["For the gap with spin–orbit coupling, each band edge is moved as the coupling moves it in r²SCAN.", "Excitons absorb light below this gap: by some tens of meV in a covalent semiconductor, by up to several tenths of an eV in an oxide, and by 1 to 4 eV where molecular ions or separate groups, such as NO₂⁻ or VO₄³⁻, hold them.", "The DFT code gives the quasiparticle levels, and our own scripts extrapolate them in plane waves and k-points and interpolate them onto a denser mesh of k-points.", "Coordinates of k are in the reciprocal axes of the conventional cell."], "caution": "Some of these results are doubtful; see the notes after them.", "structure": {"cell": {"a": 6.603, "c": 5.98}, "sites": [["Hf", "2a", 0, 0, 0], ["Zr", "2c", 0, 0.5, 0.25], ["Si", "2b", 0, 0, 0.5], ["Si", "2d", 0, 0.5, 0.75], ["O", "8i", 0.1836, 0, 0.6804], ["O", "8i", 0.315, 0, 0.0712]], "relaxed_in": "r²SCAN", "starting_structure": "a calculated one from the Alexandria database"}, "values": {"band_gap_eV": 7.46, "gap_type": "indirect", "valence_top_at": "Γ", "conduction_bottom_at": "zone-boundary point k = (0.5, 0.5, 0)", "least_direct_gap_eV": 7.85, "least_direct_gap_at": "Γ", "numerical_error_eV": 0.08, "quasiparticle_weight_at_valence_top": 0.79, "quasiparticle_weight_at_conduction_bottom": 0.82, "gap_between_the_same_states_in_r²SCAN_eV": 5.33, "gap_between_the_same_states_with_bare_exchange_eV": 16.6, "band_gap_with_spin_orbit_eV": 7.47, "least_direct_gap_with_spin_orbit_eV": 7.85}, "ground_state": {"method": "r²SCAN", "program": "dft", "energy_above_hull_meV_per_atom": 0, "band_gap_eV": 5.33, "band_gap_with_spin_orbit_eV": 5.33, "magnetic_order": "none"}, "notes_on_the_results": {"notes": ["Those differ slightly, which adds to the error of any difference between the runs, and can by itself fail a check.", "On 64 k-points, with the screening and the empty bands cut off at 100 eV, G₀W₀'s gap is an unconverged 7.06 eV. Extrapolating the mesh, from 32 and 64 points, changes that by 0.00 eV. Extrapolating the basis, by runs with harder PAW files and cutoffs of up to 260 eV on a coarser mesh, and by a remainder that is fitted to higher cutoffs in small cells, changes it by +0.41 eV. The numerical error is about ±0.08 eV, mostly from the basis.", "Spin–orbit coupling changes r²SCAN's gap by under 0.02 eV."]}, "run_times": {"this_property": ["G₀W₀@r²SCAN quasiparticle energies with their ground state, 3 runs (12 atoms, 343 bands, 100 eV screening cutoff): from 9 s (4 k-points) to 63 s (4×4×4 k-mesh) on 4 vCPUs (Intel Xeon), summing to 1.8 min.", "G₀W₀@r²SCAN quasiparticle energies with their ground state, 3 runs (12 atoms, 4 k-points): from 48 s (365 bands, 105 eV screening cutoff) to 6.5 min (1,288 bands, 260 eV screening cutoff) on 4 vCPUs (Intel Xeon), summing to 9.8 min.", "r²SCAN+SOC single point with band energies (12 atoms, 4×4×4 k-mesh, with a search for the band edges over many further k-points): 10 s on 16 vCPUs (Intel Xeon).", "r²SCAN single point with band energies (12 atoms, 4×4×4 k-mesh, bands at 1 k-point): 8 s on 4 vCPUs (Intel Xeon).", "Together these used 49 vCPU-minutes."]}}